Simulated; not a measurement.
{"formula": "Ca2Fe9O13", "space_group": "C2/m", "property": "surface energy and work function", "of": {"face": "(0 0 1)", "termination": "half a plane of O, with Fe at 0.68 Å beneath it as cut"}, "method": {"name": "r²SCAN on a slab", "program": "dft", "known_error": "In our r²SCAN tests on four faces of Fe and Ni, work functions were 0.25 to 1.0 eV too low, and Fe's mean surface energy matched measurement; other magnets' are untested."}, "notes": ["The slab was started in the crystal's magnetic order, and no other was tried at the face.", "The surface stress is rough: in our test on one face of a metal, it went from 0.8 to 1.9 N/m with the mesh and the thickness.", "The moments are sizes, for each element's outermost atoms, however deep those lie. Each is within a sphere whose radius is about 0.4 of its atom's shortest bond, so a change in that bond at the face changes the value by that alone.", "The cut leaves half of one plane on each side, and a face that ends in a whole plane can have very different values.", "The cut breaks 33.2 Fe–O (2.05 to 2.28 Å) bonds per nm², for the two new faces together.", "The slab's atoms weren't shaken in DFT, so any distortion that orders the orbitals at the face may have been missed. In our tests with a U on six faces whose ions have a choice of orbitals, shaking lowered two surface energies, by 12 and 23%.", "The slab is bare and stoichiometric. A learned potential (PET-OMat) chose its cut and starting positions, from which r²SCAN relaxed it. A reconstruction may have been missed, and no other thickness was tried.", "The remaining notes are on the crystal's structure and ground state.", "Without a U, r²SCAN can turn an insulating oxide or halide with moments into a metal.", "r²SCAN can give a metal moments that are too large, or that the real one lacks, and can choose the wrong order.", "r²SCAN puts the magnetic metals Cr, Fe and Co too low in energy beside many of their compounds, so this crystal's energy above the hull may be too high."], "caution": "Some of these results are doubtful; see the notes after them.", "values": {"surface_energy_J_per_m2": 1.34, "work_function_eV": 4.53, "tensile_surface_stress_averaged_over_directions_N_per_m": 1.2, "outer_atoms_move_out_from_slab_middle_A": {"O": -0.23}, "moment_within_spheres_of_topmost_atoms_μB": {"Fe": 3.39}, "their_moment_within_spheres_in_the_crystal_μB": {"Fe": 3.52}}, "structure": {"cell": {"a": 10.167, "b": 2.963, "c": 16.841, "beta": 99.21}, "sites": [["Ca", "4i", 0.2819, 0, 0.2708], ["Fe", "2a", 0, 0, 0], ["Fe", "4i", 0.1476, 0, 0.5407], ["Fe", "4i", 0.2536, 0, 0.919], ["Fe", "4i", 0.4403, 0, 0.625], ["Fe", "4i", 0.4955, 0, 0.831], ["O", "2d", 0, 0.5, 0.5], ["O", "4i", 0.0849, 0, 0.6424], ["O", "4i", 0.1086, 0, 0.1127], ["O", "4i", 0.1333, 0, 0.8195], ["O", "4i", 0.1988, 0, 0.4278], ["O", "4i", 0.3681, 0, 0.0313], ["O", "4i", 0.39, 0, 0.7286]], "relaxed_in": "r²SCAN", "starting_structure": "a calculated one from the Materials Project", "slab": {"atoms": 96, "thickness_A": 33.2, "surface_cell": {"a": 5.3, "b": 5.93, "gamma": 73.8}}}, "ground_state": {"method": "r²SCAN", "program": "dft", "energy_above_hull_meV_per_atom": 52, "magnetic_order": "antiferromagnetic"}, "notes_on_the_results": {"notes": ["Those differ slightly, which adds to the error of any difference between the runs, and can by itself fail a check.", "In r²SCAN+U (U = 2.5 eV on Fe) the crystal is a metal. Here it's relaxed and cut without the U, which our slabs keep only for closed shells, or for magnets with a clear gap. The slab's d or f electrons may still have settled in other orbitals than the crystal's, which isn't checked directly.", "Another cut of this face gives 1.45 J/m², as the mean of its two sides.", "Another cut of this face gives 1.56 J/m², as the mean of its two sides."]}, "run_times": {"this_property": ["The learned potential PET-OMat, first guess at the structure, which DFT may not use (48 atoms): 13 s on 4 vCPUs (AMD EPYC).", "The learned potential PET-OMat, screening and relaxations of candidate slabs (at most 96 atoms, 1 face): 3.1 min on 16 vCPUs (AMD EPYC).", "r²SCAN relaxation in a fixed cell, 2 runs (spin-polarised, cell with vacuum): 5.9 min (48 atoms, 91 k-points, 7 steps) and 19 min (96 atoms, 49 k-points, 9 steps) on 16 vCPUs (AMD EPYC).", "r²SCAN single point, 5 runs (spin-polarised): from 3.8 min (48 atoms, 418 k-points) to 17 min (96 atoms, 114 k-points, cell with vacuum) on 16 vCPUs (AMD EPYC), summing to 42 min.", "r²SCAN single point (96 atoms, 110 k-points, spin-polarised, cell with vacuum): 15 min on 32 vCPUs (Intel Xeon).", "r²SCAN relaxation in a fixed cell (96 atoms, 52 k-points, spin-polarised, cell with vacuum, 15 steps): 4.2 h on 32 vCPUs (AMD EPYC).", "Together these used 161 vCPU-hours.", "These runs were for 3 cuts of its faces together."]}}